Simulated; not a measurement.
{"formula": "Ti3NTe", "space_group": "Cmcm", "property": "orbital make-up of the electronic states", "method": {"name": "r²SCAN, with Löwdin's projections of the states", "program": "our DFT code", "known_error": "In our tests on 61 crystals, our DFT code and VASP agreed within 0.05 eV on a centre and 1 point on a share nine times in ten, but another choice of orbitals often changes a share by 10 to 60% of itself, and typically moves a centre by 0.1 eV, or by 0.3 for an early metal's d and 0.7 for a metal's p."}, "notes": ["Our DFT code projects the states on free atoms' orbitals, made orthogonal by Löwdin's method, and our own script averages over energy, so counts and shares are approximate.", "A shell's centre is the mean energy of the middle 80% of its filled states, over all its element's atoms, and its marks are the means around their 10% and 90% points. Its count includes its share of the bonds, so a formally empty shell has one too.", "What a shell has below the lowest energy that is counted, as in the 2s bands of N, O and F, is left out, so its count can be short.", "Energies are from the Fermi level, and states are counted down to −12 eV, or −17 for Te 5s. A shell may have gaps between its marks, so its centre is a mean and needn't be a level. Weight in a distant band can pull a mark far out, and the centre too.", "Densities of states are of both spins, and are converged to about 5%, except beside narrow peaks and in dips. Those at the Fermi level are averaged over about 0.1 eV, so beside a steep edge they take in its tail.", "The rest of the states lies in shells that aren't named, such as most elements' outer s, or in no orbital, as between the atoms. Most metals' empty p shells aren't projected on, so their neighbours' counts and shares take in part of that weight.", "These states are calculated without spin–orbit coupling, which would split Te 5p."], "caution": "The crystal's structure or ground state is in some doubt; see the notes after the results.", "structure": {"cell": {"a": 3.366, "b": 11.129, "c": 8.025}, "sites": [["Ti", "4c", 0, 0.0379, 0.25], ["Ti", "8f", 0, 0.3861, 0.0495], ["N", "4a", 0, 0, 0], ["Te", "4c", 0, 0.7424, 0.25]], "relaxed_in": "r²SCAN", "starting_structure": "a calculated one from the Alexandria database"}, "values": {"filled_shells": {"Ti 3d": {"electrons_per_atom": 2.9, "centre_eV": -2.1, "lower_mark_eV": -5.7, "upper_mark_eV": -0.3}, "N 2p": {"electrons_per_atom": 4.2, "centre_eV": -5.32, "lower_mark_eV": -6.6, "upper_mark_eV": -4.3}, "Te 5s": {"electrons_per_atom": 1.6, "centre_eV": -13.37, "lower_mark_eV": -14.1, "upper_mark_eV": -10.8}, "Te 5p": {"electrons_per_atom": 4.4, "centre_eV": -5.22, "lower_mark_eV": -7.0, "upper_mark_eV": -2.9}}, "states_at_the_fermi_level_per_eV_per_atom": 0.77, "mean_states_per_eV_per_atom_in_ranges_from_the_fermi_level": {"−1.5 to 0 eV": 0.61, "−0.3 to 0 eV": 0.76, "0 to 0.3 eV": 0.61, "0 to 1.5 eV": 0.85}, "shares_at_the_fermi_level_percent": {"Ti 3d": 89, "Te 5p": 3, "N 2p": 2, "Te 5s": 1, "the rest": 6}, "states_at_the_fermi_level_per_eV_per_atom_of_its_element": {"Ti 3d": 1.14, "N 2p": 0.06, "Te 5s": 0.022, "Te 5p": 0.11}}, "ground_state": {"method": "r²SCAN", "program": "our DFT code", "energy_above_hull_meV_per_atom": 120, "magnetic_order": "ferromagnetic", "kind_of_order_is_decided_in_this_method": false}, "notes_on_the_results": {"notes": ["Within 1.5 eV of the Fermi level the density of states, per eV and atom and averaged over about 0.1 eV, is highest (0.99) at +1.15 eV. Within 1.5 eV of the Fermi level it is lowest (0.50) at −0.50 eV.", "The remaining notes are on the crystal's structure and ground state.", "The magnetic order is undecided, since the lowest states are too close to rank with confidence. DFT often gives a metal weak moments that the real one lacks, so this one's may not be real."]}, "run_times": {"this_property": ["Our DFT code, r²SCAN single point with density of states (10 atoms, 605 k-points, 3,200-point k-mesh for the density of states, spin-polarised): 2.3 min on 16 vCPUs (Intel Xeon)."]}}